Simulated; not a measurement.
{"formula": "AgInP2Se6", "space_group": "P-31c", "property": "point defect", "of": {"defect": "Cl on Se's site"}, "method": {"name": "r²SCAN+rVV10 supercell at one k-point, searched from several starting structures in PBEsol, corrected for its size, and set against HSE06's band edges", "program": "VASP 6.6.1, with our DFT code for the band edges and the permittivity, and pydefect 0.10.1 for the correction"}, "notes": ["Charges from +3 to −1 were calculated, in a supercell of 60 atoms whose images lie 11.2 Å apart. There, at one mean-value k-point, away from Γ, VASP relaxed 16 defect structures with PBEsol, and then, with r²SCAN+rVV10, the best at each charge that the defect held. A relaxation stops, often at its first step in the second functional, once it is predicted to gain under 4 meV more in the first or 8 meV in the second, and that gain is counted. One that runs out of steps may have up to 50 meV left. The size correction (after Kumagai and Oba) uses a static permittivity of 6.7 to 16.1 by axis.", "Cl₂ is taken as no richer than at 1000 K and 1 bar, and all else is at 0 K.", "Only the nearest neighbours are listed, so longer bonds may be left out.", "The remaining notes are on the crystal's structure and ground state.", "r²SCAN+rVV10 puts Cu's and Ag's filled d levels too high, so such a compound's gap is typically 0.6 to 1.1 eV too narrow, and can close."], "caution": "Some of these results are doubtful; see the notes after them.", "values": {"host_band_gap_eV": 1.45, "stable_charges": [1, -1], "transition_levels": [{"charges": "+1/-1", "above_valence_band_eV": 0.85, "below_conduction_band_eV": 0.6}], "formation_energy_with_fermi_level_at_valence_band_top_eV": {"+1": 0.23, "-1": 1.93}, "formation_energy_with_fermi_level_in_mid_gap_eV": 0.96, "growth_for_these_energies": {"favours_the_defect": "most", "chemical_potentials_from_elements_at_0_K_eV": {"Cl": -1.2, "Se": -0.06}, "in_equilibrium_with": ["solid Ag₂PSe₃ from the Materials Project", "solid InCl₃ (structure by analogy)", "solid PSe from the Materials Project"]}}, "structure": {"cell": {"a": 6.492, "c": 13.416}, "sites": [["Ag", "2c", "1/3", "2/3", 0.25], ["In", "2a", 0, 0, 0.25], ["P", "4f", "1/3", "2/3", 0.6656], ["Se", "12i", 0.0159, 0.3373, 0.6183]], "relaxed_in": "r²SCAN+rVV10", "starting_structure": "a measured one from the Crystallography Open Database"}, "ground_state": {"method": "r²SCAN+rVV10", "program": "our DFT code", "energy_above_hull_meV_per_atom": 0, "magnetic_order": "none"}, "notes_on_the_results": {"notes": ["Aligned by the mean electrostatic potential, HSE06's valence-band top lies 0.35 eV below r²SCAN+rVV10's, and its conduction-band bottom 0.19 eV above r²SCAN+rVV10's, whose gap is 0.91 eV with the supercell's settings. Unless it is said below, a deep level stays put while those edges move, so its depth changes by that edge's shift.", "The level (+1/−1) takes more than one electron at once (negative U), and there the charge 0 lies 0.35 eV higher.", "At a charge of +1, it has 1 P at 2.07 Å, where Se had 1 P at 2.19 Å, and lies 0.3 Å off the site. At a charge of −1, it has 1 In at 2.44 Å and 1 P at 2.96 Å, where Se had 1 P at 2.19 Å, and lies 0.7 Å off the site, and one Ag atom has moved 0.9 Å off its site.", "At a charge of 0 the defect can capture an electron from the conduction-band bottom, which frees 0.95 eV. Its luminescence isn't settled, since its level (0/−1) turns on whether one of its orbitals moves with a band edge, which is in doubt, so these numbers are only for information. The atoms then move, by 10.2 amu^½ Å in mass-weighted distance, and give 0.29 eV to phonons, so the emission peaks at 0.66 eV. Of that relaxation, 0.08 eV is the correction for the cell's size, mostly for the ions' polarisation beyond it. The motion and its forces are only those within the cell. By the forces that set off that motion, the phonons' mean energy is 26 meV, and so the Huang–Rhys factor is 11. That makes the band 0.20 eV wide at half its height in the cold, and 0.30 eV at 300 K. The two states' parabolas cross 0.38 eV up, which is the classical barrier to capture without light. Any error in HSE06's gap passes into these energies. This capture is at the level (0/−1), 0.49 eV above the valence-band top and 0.95 eV below the conduction-band bottom. That isn't among the levels above, since the state at a charge of 0 misses being stable by 0.35 eV where it comes nearest. In that state, with one unpaired electron and 69% of the atoms' spin on two Se, one P, one Ag and one Cl, it has 1 In at 2.49 Å, 1 Ag at 2.83 Å and 1 P at 2.87 Å, where Se had 1 P at 2.19 Å and 1 Ag at 2.86 Å, and lies 0.5 Å off the site.", "Not every starting structure settled in the search for a distortion that traps an electron at a charge of +1, so a lower state at a charge of 0 may have been missed.", "These further numbers aren't settled. At a charge of 0 the search for a trapped electron found one that is bound by 0.38 eV, but its level reached the gap's other edge, where this method can't follow it. The distortion that traps the electron costs 0.64 eV, so that its light would peak at 0.42 eV.", "These numbers aren't settled, and are only for information. With the Fermi level at the valence-band top, the formation energy came out at 1.43 eV at a charge of 0."], "on_the_method": {"known_error": "Twenty donors' levels were 0.15 eV from measured ones on average, but the seven deeper than 0.1 eV were 0.4 off and the worst 1.4; formation energies were 0.5 eV off for Schottky and Frenkel pairs, nearly all in halides, and a like calculation of neutral oxygen vacancies was 0.8 eV off."}}, "run_times": {"this_property": ["Our DFT code, r²SCAN single point, 2 runs (20 atoms): 15 s (32 k-points) and 25 s (108 k-points) on 4 vCPUs (AMD EPYC).", "Our DFT code, r²SCAN single point with band energies, 5 runs (20 atoms, 75 k-points): from 8 s (bands at 15 k-points) to 16 s (bands at 55 k-points) on 16 vCPUs (AMD EPYC), summing to 51 s.", "Our DFT code, HSE06 single point with band energies (20 atoms, 48 k-points, bands at 2 k-points): 2.8 min on 32 vCPUs (AMD EPYC).", "Our DFT code, HSE06 single point (20 atoms, 48 k-points): 3.5 min on 16 vCPUs (AMD EPYC).", "Our DFT code, r²SCAN single point with band energies (20 atoms, 48 k-points, bands at 4 k-points): 24 s on 4 vCPUs (AMD EPYC).", "Our DFT code, r²SCAN DFPT Γ-point phonons, permittivity and Born charges with their ground state (20 atoms, 75 k-points, further k-points of its own for the field's response): 3.4 min on 16 vCPUs (AMD EPYC).", "pydefect, finite-size charge corrections, 29 runs: 2 to 5 s each on 4 vCPUs (AMD EPYC), summing to 81 s.", "Its runs, timed or not, include those on the perfect crystal, and any on an element, but not those behind its hull of competing phases."]}}